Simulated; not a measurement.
{"formula": "SrPd4In2", "space_group": "I4/mcm", "property": "optical response and colour of a metal", "method": {"name": "r²SCAN", "program": "dft", "known_error": "In our tests on 21 metals, its reflectance near 633 nm missed the measured one by 4 percentage points in the median, but by 19 to 28 in copper, TiN and AuAl₂, and in an earlier test by 38 in VN."}, "notes": ["The spectrum is that of independent particles, without local fields or spin–orbit coupling. The free electrons' damping isn't calculated, but taken as 0.1 eV. The transitions between bands are smeared by 0.1 eV, and their lifetimes, which would smooth peaks and dips, are left out.", "A reflectance is a flat surface's at normal incidence, and the colour is that of its mirror reflection in daylight. They and ε are means over polarisations. The film is free-standing and has that mean ε, and the sunlight is AM1.5G. The sphere is far smaller than the wavelength, and a value for a range is a mean over photon energy.", "The lowest plasmon is taken as the first energy at which ε₁ rises through zero with an ε₂ under 2, or under 5 if that zero is sharp. The strongest peak of energy loss can lie far higher. Over 8 eV ε₁ often grazes zero, so the plasmon can be many eV wide, and another zero could have counted. Its energy hasn't been tested against measurement."], "values": {"unscreened_plasma_energy_of_free_electrons_eV": 4.63, "least_unscreened_plasma_energy_over_polarisations_eV": 4.04, "polarisation_of_plasmon_and_onset": "along c", "lowest_plasmon_eV": 8.7, "interband_onset_eV": null, "reflectance_percent": {"450 nm": 45, "550 nm": 55, "633 nm": 61, "650 nm": 61}, "permittivity_at_633_nm": {"ε1": -6.8, "ε2": 14}, "interband_ε2": {"0.5 eV": 52, "0.75 eV": 28, "1 eV": 24, "1.25 eV": 21, "1.5 eV": 16, "2 eV": 13, "3 eV": 8.5, "5 eV": 4.3}, "plasmonic_quality_−ε1/ε2_at_633_nm": 0.5, "colour_CIELAB": {"L*": 79, "a*": 0, "b*": 10, "C*": 10}, "sunlight_absorbed_by_an_opaque_piece_percent": 38, "daylight_through_a_10_nm_film_percent": 36, "width_of_hyperbolic_range_eV": 0.0, "absorption_of_a_small_sphere_in_water_um2_per_um3": {"400 to 700 nm": 26, "700 to 1350 nm": 5.8}, "mean_interband_ε2_from_800_to_2500_nm": 26}, "structure": {"cell": {"a": 8.163, "c": 8.512}, "sites": [["Sr", "4a", 0, 0, 0.25], ["Pd", "16l", 0.1458, 0.6458, 0.1643], ["In", "8h", 0.3487, 0.8487, 0]], "relaxed_in": "r²SCAN", "starting_structure": "a guess, made by putting other elements into another crystal's structure, and relaxing or resizing it with learned potentials"}, "ground_state": {"method": "r²SCAN", "program": "dft", "energy_above_hull_meV_per_atom": 6, "magnetic_order": "none"}, "notes_on_the_results": {"notes": ["The free electrons' plasma energy is 4.63 eV (4.0 across c and 5.6 along c). The plasmon is given for light polarised along c, where the crystal conducts best. That polarisation's ε₁ first rises through zero at 5.99 eV, but with an ε₂ of 2.8 that is too damped to count as a plasmon. With such a loss a zero counts only if its width is under a fifth of its energy, and this one's width is 1.91 eV. The lowest zero that is sharp, or has little loss, is the plasmon at 8.70 eV.", "For light polarised along c, the ε₂ of the transitions between bands is already over 1 at 0.3 eV, the lowest energy that is looked at, so no onset is given. A clear window, in which it stays under 1 just above the plasmon, is looked for only where the plasmon lies under 5 eV.", "At 633 nm, depending on the polarisation, it reflects 59% across c and 64% along c, a contrast of 5 points.", "The absorption of a small sphere of it in water has no strong, clear peak between 0.5 and 5 eV, but rises to 94 μm² per μm³ by 5 eV. The sphere's plasmon needs ε₁ near −3.5 and a small ε₂.", "From 7.08 eV to 7.56 eV, ε₁ is negative for one polarisation and positive for another, and that is the widest of several such stretches. But to count as hyperbolic it has to be larger in size than ε₂ in both, and no such range is 0.05 eV wide. Within that stretch it comes nearest at 7.24 eV, where ε is 0.13 + 3.4i across c and −0.42 + 2.7i along c."]}, "run_times": {"this_property": ["r²SCAN single point with independent-particle optics (14 atoms, 6×6×6 k-mesh, 243 bands, k·p interpolation between the k-points): 3.3 min on 4 vCPUs (AMD EPYC)."]}}